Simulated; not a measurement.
{"material": "amorphous As₃₉Sb₂₄Se₃₇", "nominal_atomic_percent": {"As": 39.0, "Sb": 24.0, "Se": 37.0}, "how_its_cells_were_made": "A learned potential (a NEP) cooled 6 melts of about 100 atoms (starting temperature 1200 K) at 0.7 K/ps, under 0.3 GPa, and another, PET-MAD, annealed them. VASP, in r²SCAN+rVV10 without spin, then relaxed each glass's atoms and volume at 0 K. The melts were cooled under a load, which was chosen to bring six trial glasses near their measured densities. So fast a quench leaves more disorder than a real glass has, and the composition may really crystallise or unmix.", "cell": "Number 2 of 6. One cell's values scatter about the glass's.", "atoms_in_the_cell": {"As": 40, "Sb": 24, "Se": 38}, "structure": {"method": "A learned potential's quench, last relaxed in r²SCAN+rVV10 by our DFT code.", "cubic_cell_side_angstrom": 14.28, "positions_angstrom": {"As": [[12.01, 11.09, 9.49], [5.33, 8.48, 9.02], [3.19, 7.27, 8.61], [6.86, 8.54, 1.29], [2.74, 10.09, 13.57], [8.96, 12.27, 7.47], [13.45, 12.82, 10.62], [4.9, 0.42, 4.41], [2.13, 6.94, 4.57], [6.84, 12.22, 2.22], [11.35, 12.75, 7.76], [10.44, 2.6, 8.06], [3.15, 9.77, 6.71], [2.24, 5.21, 6.33], [3.51, 1.34, 12.37], [4.55, 11.28, 1.79], [7.78, 10.07, 2.99], [5.6, 9.44, 6.8], [1.5, 12.86, 13.75], [0.61, 9.59, 10.6], [1.61, 5.6, 2.6], [2.61, 6.45, 12.23], [13.5, 12.15, 13.0], [5.19, 7.45, 5.34], [2.88, 11.49, 8.5], [5.35, 4.7, 14.08], [1.39, 12.08, 1.86], [10.15, 11.13, 11.12], [3.28, 7.97, 0.62], [4.51, 10.55, 10.11], [4.49, 5.8, 7.13], [12.52, 7.88, 8.26], [6.26, 12.61, 4.58], [8.16, 10.16, 9.85], [2.93, 9.08, 11.32], [4.92, 6.89, 13.01], [4.71, 8.87, 2.45], [0.12, 7.28, 9.81], [3.67, 5.41, 10.21], [11.57, 1.23, 13.25]], "Sb": [[6.9, 0.73, 11.06], [11.87, 7.1, 1.56], [8.77, 9.96, 6.19], [9.03, 2.31, 13.61], [11.57, 4.39, 11.2], [13.0, 3.3, 1.1], [3.14, 1.45, 8.64], [10.56, 3.54, 4.38], [2.75, 13.46, 5.59], [10.29, 10.65, 2.25], [8.54, 13.93, 5.37], [7.6, 6.17, 2.44], [14.26, 9.64, 7.16], [1.24, 2.68, 12.0], [2.06, 1.92, 2.28], [7.0, 6.35, 11.27], [13.9, 7.92, 4.84], [11.82, 13.43, 0.59], [13.95, 9.48, 13.16], [0.3, 2.4, 5.76], [7.07, 3.37, 6.16], [12.61, 11.63, 5.69], [11.63, 0.52, 10.7], [11.37, 8.34, 11.95]], "Se": [[9.92, 6.2, 10.61], [5.02, 2.63, 11.03], [11.41, 1.6, 6.06], [1.81, 3.91, 9.64], [7.14, 1.18, 7.46], [9.71, 12.11, 0.07], [2.83, 3.11, 5.22], [4.44, 13.15, 7.63], [13.66, 4.81, 3.22], [7.1, 0.56, 13.64], [4.92, 11.15, 13.71], [4.11, 0.33, 2.1], [0.42, 0.57, 3.84], [11.13, 9.56, 5.14], [7.74, 8.83, 11.84], [13.9, 10.66, 1.93], [8.16, 2.73, 3.84], [2.68, 14.11, 10.66], [9.45, 13.4, 10.68], [2.89, 11.0, 4.67], [11.29, 4.98, 0.13], [0.69, 0.84, 7.84], [5.02, 5.15, 2.14], [10.13, 8.21, 14.2], [11.29, 1.88, 2.4], [12.41, 3.86, 8.77], [1.98, 4.51, 13.67], [0.75, 0.85, 0.14], [8.63, 2.69, 11.02], [9.3, 4.51, 7.06], [10.42, 12.86, 3.65], [7.43, 6.68, 5.04], [12.99, 6.2, 6.55], [1.04, 7.74, 1.57], [9.18, 8.56, 8.4], [10.19, 6.91, 3.42], [7.72, 5.33, 13.61], [13.32, 6.4, 11.86]]}}, "density": {"method": "The volume that VASP's r²SCAN+rVV10 gave after the learned potential's quench.", "known_error": "It was about 4% under the measured density in 32 chalcogenide glasses and films.", "g_per_cm3": 5.09}, "thermal_conductivity": {"method": "Calculated by the harmonic theory of Allen and Feldman, in r²SCAN+rVV10 without spin, by our plane-wave PAW DFT code. That relaxed the cell's atoms again at its volume, to 0.003 eV/Å, and found its force constants by perturbation theory, at 300 eV and Γ. They were interpolated to 4×4×4 wavevectors, with the long-ranged forces of the Born charges. A mode's diffusivity sums its couplings to the others by the heat flux, and we gave that sum's delta function a Gaussian's standard deviation of 0.36 meV, which is four spacings of the lower half of the modes. The modes have Bose–Einstein statistics, and the structure is frozen at every temperature. Anharmonicity, the long free paths of sound waves, any electrons' heat and a film's interfaces are left out.", "known_error": "It usually reads low, and it failed its check on changes. For about 35 chalcogenide glasses and films at room temperature, it gave a median of about 0.75 of the measured value, and 0.6 to 1.15 for eight in ten. Most bulk selenides read about 0.7, as did Ge₂Sb₂Te₅, the best-measured film, while one laboratory's films and two Te-rich glasses mostly read high. It followed the changes among bulk Ge–Ga–Se glasses, but among like tellurides it did worse than assuming none. Other temperatures are unchecked, and many such glasses soften or crystallise below 600 K.", "at_300_k_w_per_m_k": 0.17, "along_x_y_and_z_at_300_k_w_per_m_k": [0.163, 0.16, 0.188], "by_temperature_w_per_m_k": {"100 K": 0.154, "150 K": 0.163, "200 K": 0.167, "250 K": 0.169, "300 K": 0.17, "400 K": 0.171, "500 K": 0.172, "600 K": 0.172}}, "dielectric_response": {"method": "Perturbation theory in r²SCAN+rVV10 by our DFT code, on one shifted k-point, with the ions' part from the harmonic modes at Γ. One soft mode can dominate that part in a cell.", "known_error": "These weren't checked against measurements, and defect levels in a quenched cell's gap can inflate them. In 99 chalcogenide cells the electronic constant was a median 6% above that of a method in VASP, and the static one 9%. In this cell, the program warned that the k-points may be too few for this response.", "electronic_dielectric_constant": 14.8, "static_dielectric_constant": 29.5, "mean_born_charges_e": {"As": 0.32, "Sb": 2.61, "Se": -1.99}}, "run_times": ["r²SCAN+rVV10 relaxation, perturbation theory with a field and Allen–Feldman sums in our DFT code (102 atoms): 1,371 s on 16 vCPUs (AMD EPYC)."]}